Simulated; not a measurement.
{"formula": "La6AlSn", "space_group": "P4/mmm", "property": "relaxed structure and formation energy", "method": {"name": "r²SCAN", "program": "dft", "known_error": "On alloys and other crystals with few anions or none in our tests, it missed measured formation enthalpies by 0.05 eV per atom and volumes by 1.5% on average. Its competing phases and elements may have used any of our builds. Put on one zero, their energies agreed within 0.13 meV per atom in nine of ten, but about one magnetic run in fifty ended in another state."}, "notes": ["A learned potential took the relaxation's first steps, and DFT finished it. No distortion of lower symmetry was looked for, except any that an order of spins or orbitals brings, so the crystal may be unstable against one.", "The values with spin–orbit coupling rest on a further run, with no atom moved and the spins started along c. All the others leave it out.", "The hull is built from a list of measured and predicted phases of these elements, in the same method. Most of those were relaxed by a learned potential and then loosely by DFT, which in a few left the potential's cell as it was.", "The states at the Fermi level are averaged over about 0.1 eV.", "A label such as La1 counts that element's sites, in the structure's order.", "The formation energy is relative to double hcp La, fcc Al and grey Sn.", "Our list of phases has no other structure of this formula, so none was compared.", "r²SCAN puts grey tin, the reference for Sn, about 0.1 eV per atom too far below white tin, the metal (against the real difference in Mehl et al., arXiv:2010.07168). So a metal's formation energy can be about 0.1 eV too high for each Sn atom, as our fit to measured intermetallics also finds, with a wide scatter. That changes its energy above the hull only where elemental Sn is a competing phase."], "caution": "Some of these results are doubtful; see the notes after them.", "structure": {"cell": {"a": 5.025, "c": 10.043}, "sites": [["La", "1a", 0, 0, 0], ["La", "1b", 0, 0, 0.5], ["La", "4i", 0, 0.5, 0.2465], ["Al", "1c", 0.5, 0.5, 0], ["Sn", "1d", 0.5, 0.5, 0.5]], "relaxed_in": "r²SCAN", "before_relaxation": {"source": "a calculated one from the Alexandria database", "space_group": "P4/mmm", "cell": {"a": 5.006, "c": 10.008}, "sites": [["La", "1a", 0, 0, 0], ["La", "1b", 0, 0, 0.5], ["La", "4i", 0, 0.5, 0.2467], ["Al", "1c", 0.5, 0.5, 0], ["Sn", "1d", 0.5, 0.5, 0.5]]}}, "values": {"formation_energy_eV_per_atom": -0.389, "energy_above_hull_meV_per_atom": 19, "cohesive_energy_eV_per_atom": 4.19, "band_gap_eV": 0.0, "states_at_fermi_level_per_eV_per_atom": 1.22, "unenhanced_sommerfeld_coefficient_mJ_per_K2_per_mol_of_atoms": 2.87, "density_g_per_cm3": 6.41, "volume_Å3_per_atom": 31.7, "magnetic_order": "ferromagnetic", "kind_of_order_is_decided_in_this_method": false, "net_moment_μB_per_formula_unit": 0.76, "formation_energy_with_spin_orbit_eV_per_atom": -0.388, "band_gap_with_spin_orbit_eV": 0.0, "dimensions_of_bonding": 3, "is_polar": false, "nearest_neighbours_Å": {"La–Al": 3.53, "La–La": 3.53, "La–Sn": 3.55}, "neighbours": {"La1": "8 La at 3.53 Å and 4 Al at 3.55 Å [cuboctahedron]", "La2": "4 Sn at 3.55 Å and 8 La at 3.58 Å", "La3": "8 La (2 at 3.53, 4 at 3.55 and 2 at 3.58 Å), 2 Al at 3.53 Å and 2 Sn at 3.58 Å [cuboctahedron]", "Al": "12 La (8 at 3.53 and 4 at 3.55 Å) [cuboctahedron]", "Sn": "12 La (4 at 3.55 and 8 at 3.58 Å) [cuboctahedron]"}, "lowest_mixture_of_other_formulas": [{"formula": "La3Al", "space_group": "P6_3/mmc", "share_of_atoms": 0.5, "formation_energy_eV_per_atom": -0.259, "structure_is_from": "the Materials Project"}, {"formula": "La3Sn", "space_group": "Pm-3m", "share_of_atoms": 0.5, "formation_energy_eV_per_atom": -0.556, "structure_is_from": "the Materials Project"}], "energy_above_that_mixture_meV_per_atom": 19}, "notes_on_the_results": {"notes": ["The relaxed crystal is itself among the listed phases, one from Alexandria.", "The magnetic order is undecided, since the lowest states are too close to rank with confidence. DFT often gives a metal weak moments that the real one lacks, so this one's may not be real.", "Its states at the Fermi level have no value with spin–orbit coupling, since the ground state and the further runs with it and without it don't all have the same net moment, which may or may not be the coupling's doing."]}, "run_times": {"relaxation_and_ground_state": ["The learned potential PET-MAD, first guess at the structure, which DFT may not use (8 atoms): 9 s on 4 vCPUs (Intel Xeon).", "r²SCAN single point, 10 runs (8 atoms): from 8 s (128 k-points, light settings) to 1.7 min (128 k-points, spin-polarised, light settings) on 4 vCPUs (AMD EPYC), summing to 7.0 min.", "r²SCAN relaxation (8 atoms, 144 k-points, spin-polarised, 4 steps): 19 s on 16 vCPUs (AMD EPYC).", "r²SCAN single point with band energies (8 atoms, 384 k-points, bands at 93 k-points, spin-polarised): 30 s on 16 vCPUs (AMD EPYC).", "r²SCAN single point with density of states (8 atoms, 64 k-points, 512-point k-mesh for the density of states, spin-polarised): 14 s on 16 vCPUs (AMD EPYC).", "r²SCAN+SOC single point with density of states (8 atoms, 64 k-points, 512-point k-mesh for the density of states): 36 s on 16 vCPUs (AMD EPYC).", "Together these used 55 vCPU-minutes."]}}